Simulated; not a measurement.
{"material": "amorphous B₄₅Si₃₉H₁₆ at 1.946 g/cm³", "nominal_atomic_percent": {"B": 45.0, "H": 16.0, "Si": 39.0}, "how_its_cells_were_made": "Learned potentials (NEPs) cooled 6 melts of about 113 atoms (starting temperature 2200 to 2600 K) at 4.9 to 20 K/ps, at the stated density. Of several coolings of each, the amorphous one of lowest energy was annealed by the learned potential PET-MAD. The amorphous ones were 6 from NEP89. VASP, in r²SCAN+rVV10 without spin, then relaxed each glass's atoms at 0 K. Springs hindered gas molecules from forming while it was hot. The density is an input. So fast a quench leaves far more dangling bonds than a real film has, and the composition may really crystallise or unmix.", "cell": "Number 1 of 6. One cell's values scatter about the glass's.", "atoms_in_the_cell": {"B": 50, "H": 18, "Si": 43}, "structure": {"method": "A learned potential's quench, last relaxed in r²SCAN+rVV10 by our DFT code.", "cubic_cell_side_angstrom": 11.465, "positions_angstrom": {"B": [[0.04, 4.82, 0.69], [1.38, 4.02, 11.24], [2.5, 6.12, 1.5], [11.23, 2.11, 6.41], [5.46, 9.1, 8.14], [3.77, 8.9, 7.88], [11.23, 9.76, 5.91], [2.44, 0.84, 6.08], [2.79, 4.9, 0.27], [3.67, 1.26, 1.54], [5.9, 10.95, 10.65], [3.36, 10.95, 0.84], [1.45, 7.35, 0.74], [2.12, 3.32, 7.62], [3.82, 10.96, 10.54], [4.75, 7.63, 8.81], [6.63, 1.35, 1.32], [4.96, 1.96, 0.51], [0.36, 5.28, 10.45], [1.86, 0.38, 7.74], [6.29, 11.22, 2.02], [3.43, 1.05, 11.25], [1.01, 3.42, 6.29], [11.41, 6.54, 0.21], [0.71, 0.51, 6.35], [7.17, 11.46, 0.44], [4.16, 11.38, 2.39], [1.58, 4.56, 1.5], [0.4, 2.99, 7.86], [2.93, 8.14, 6.49], [7.7, 6.95, 4.48], [4.87, 10.03, 1.75], [6.36, 1.23, 11.03], [8.78, 8.72, 2.8], [1.62, 1.94, 8.64], [4.67, 9.72, 11.42], [2.63, 2.65, 6.1], [2.81, 6.62, 11.28], [2.09, 5.41, 10.19], [7.78, 5.68, 0.98], [1.21, 6.93, 10.49], [4.87, 0.97, 10.23], [3.63, 7.01, 7.7], [5.23, 9.04, 6.58], [5.29, 1.29, 2.34], [0.72, 6.1, 1.74], [6.21, 10.02, 0.69], [3.02, 1.74, 7.53], [0.21, 1.19, 7.85], [7.03, 8.13, 3.39]], "H": [[3.62, 4.07, 0.65], [3.29, 11.3, 3.37], [10.52, 4.23, 1.0], [11.31, 9.63, 4.71], [1.46, 8.49, 1.09], [7.49, 2.09, 1.71], [7.92, 4.49, 1.09], [2.78, 1.9, 2.02], [8.62, 6.03, 0.12], [6.92, 10.95, 3.0], [11.45, 11.1, 5.8], [2.28, 10.49, 1.05], [0.21, 6.36, 2.79], [8.33, 11.25, 0.29], [6.94, 9.07, 0.73], [10.09, 2.18, 6.07], [10.39, 7.15, 0.22], [9.23, 9.52, 2.05]], "Si": [[0.92, 8.65, 9.33], [5.73, 5.89, 0.77], [10.09, 0.49, 8.82], [3.82, 3.26, 4.63], [4.68, 5.37, 4.57], [4.89, 4.02, 9.05], [6.27, 7.34, 7.4], [2.98, 6.22, 5.89], [5.41, 1.59, 4.41], [1.71, 2.0, 10.66], [7.08, 4.64, 9.14], [2.96, 5.03, 8.38], [4.51, 7.72, 10.82], [7.7, 4.15, 6.91], [9.28, 9.67, 6.61], [4.13, 9.1, 5.03], [7.54, 2.67, 10.39], [8.11, 0.03, 7.61], [7.25, 6.63, 10.55], [5.02, 3.86, 11.34], [1.14, 1.96, 4.87], [1.11, 5.02, 5.12], [8.19, 8.97, 4.71], [4.86, 1.8, 8.34], [4.22, 6.46, 2.54], [2.65, 10.28, 8.94], [8.63, 7.68, 7.87], [9.69, 7.3, 4.19], [3.85, 11.39, 4.98], [5.1, 8.52, 3.0], [8.43, 8.69, 9.94], [9.76, 2.43, 10.32], [6.82, 10.18, 9.09], [10.79, 4.23, 9.07], [6.7, 1.84, 6.65], [6.63, 5.81, 5.65], [11.12, 0.73, 11.19], [0.85, 8.39, 6.92], [11.08, 6.56, 5.91], [9.59, 5.5, 7.43], [10.55, 9.99, 10.13], [1.91, 3.68, 3.28], [8.25, 6.81, 2.5]]}}, "density": {"method": "It's an input.", "g_per_cm3": 1.95}, "pressure": {"method": "The static pressure at that density, in r²SCAN+rVV10 by our DFT code.", "known_error": "It was within 1.5 GPa of VASP's in 19 films. It depends on the quench, and isn't a prediction of a deposited film's stress.", "gpa": -0.7}, "thermal_conductivity": {"method": "Calculated by the harmonic theory of Allen and Feldman, in r²SCAN+rVV10 without spin, by our plane-wave PAW DFT code. That relaxed the cell's atoms again at its volume, to 0.003 eV/Å, and found its force constants by perturbation theory, at 500 eV and the k-point (¼, ¼, ¼). They were interpolated to 4×4×4 wavevectors. The long-ranged forces of the Born charges are left out in this cell, where the filled and empty levels at that k-point, which may be a defect's, lie within 0.5 eV, and the levels there are smeared by 0.05 eV. A mode's diffusivity sums its couplings to the others by the heat flux, and we gave that sum's delta function a Gaussian's standard deviation of 1.6 meV, which is four spacings of the lower half of the modes. The modes have Bose–Einstein statistics, and the structure is frozen at every temperature. Anharmonicity, the long free paths of sound waves, any electrons' heat and a film's interfaces are left out.", "known_error": "It failed its check, and can read far too low. For 17 films of silicon nitride, silicon and carbon at room temperature, it gave a median 0.7 of the measured value, and 0.4 to 1.0 for eight in ten. It told them apart no better than one constant does. Hydrogenated silicon came out at a third of the measured value, and a bulk diamond-like carbon at under a tenth. Three carbon films read 0.8 to 1.5 at room temperature, and 0.4 to 0.9 at 100 K.", "cautions": ["Some of these results are doubtful; see the notes after them."], "at_300_k_w_per_m_k": 0.529, "along_x_y_and_z_at_300_k_w_per_m_k": [0.459, 0.595, 0.532], "by_temperature_w_per_m_k": {"100 K": 0.302, "150 K": 0.405, "200 K": 0.467, "250 K": 0.504, "300 K": 0.529, "400 K": 0.557, "500 K": 0.572, "600 K": 0.58}, "notes_on_the_results": {"cautions": ["In this cell, halving or doubling the Gaussian changes the value at 100 K by 13%."]}}, "run_times": ["r²SCAN+rVV10 relaxation, perturbation theory and Allen–Feldman sums in our DFT code (111 atoms): 578 s on 16 vCPUs (AMD EPYC)."]}